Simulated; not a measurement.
{"formula": "C23H12OS2", "space_group": "C2", "property": "electric field gradients and quadrupole couplings", "method": {"name": "r²SCAN+rVV10", "program": "dft", "known_error": "In our tests on 74 crystals, 83 quadrupole couplings of various elements lay typically 10% from the measured ones, and within 25% four times in five, though small ones can be far off."}, "notes": ["The gradients are for atoms at rest. Vzz is the tensor's principal value of largest size. A coupling is the size of eQVzz/h, for the isotope's tabulated quadrupole moment Q (Stone, IAEA, INDC(NDS)-0833, 2021). A site's number counts its element's sites in the structure's order.", "Our tests had no ²H. Where water or a CH₃, NH₃ or NH₄ group turns, a measured coupling is an average, and can be far smaller."], "caution": "Some of these results are doubtful; see the notes after them.", "structure": {"cell": {"a": 39.866, "b": 3.807, "c": 10.13, "beta": 90.46}, "sites": [["C", "4c", 0.0139, 0.0092, 0.2709], ["C", "4c", 0.0325, 0.9824, 0.1579], ["C", "4c", 0.0639, 0.824, 0.1792], ["C", "4c", 0.0639, 0.4629, 0.8215], ["C", "4c", 0.0662, 0.5216, 0.6845], ["C", "4c", 0.0698, 0.7279, 0.3097], ["C", "4c", 0.0892, 0.3042, 0.8935], ["C", "4c", 0.0951, 0.4216, 0.6195], ["C", "4c", 0.0988, 0.5604, 0.3632], ["C", "4c", 0.1075, 0.4433, 0.4862], ["C", "4c", 0.1188, 0.1932, 0.8305], ["C", "4c", 0.1211, 0.2574, 0.6946], ["C", "4c", 0.1288, 0.4779, 0.2769], ["C", "4c", 0.142, 0.2845, 0.4849], ["C", "4c", 0.1465, 0.025, 0.8917], ["C", "4c", 0.1495, 0.1667, 0.6177], ["C", "4c", 0.1555, 0.3055, 0.3614], ["C", "4c", 0.1741, 0.9335, 0.8176], ["C", "4c", 0.1761, 0, 0.681], ["C", "4c", 0.1873, 0.2115, 0.3073], ["C", "4c", 0.1984, 0.2605, 0.1789], ["C", "4c", 0.2316, 0.1485, 0.1598], ["C", "4c", 0.2462, 0.0141, 0.272], ["H", "4c", 0.0106, 0.1234, 0.7162], ["H", "4c", 0.024, 0.0786, 0.0627], ["H", "4c", 0.0413, 0.5503, 0.8715], ["H", "4c", 0.0455, 0.647, 0.6337], ["H", "4c", 0.0822, 0.7766, 0.1036], ["H", "4c", 0.0868, 0.2683, 0.999], ["H", "4c", 0.1457, 0.9653, 0.9962], ["H", "4c", 0.1828, 0.3782, 0.1035], ["H", "4c", 0.195, 0.8024, 0.8658], ["H", "4c", 0.1982, 0.9161, 0.6287], ["H", "4c", 0.229, 0.404, 0.7151], ["H", "4c", 0.2445, 0.1657, 0.0662], ["O", "4c", 0.1309, 0.5392, 0.1598], ["S", "4c", 0.0351, 0.8412, 0.4035], ["S", "4c", 0.2192, 0.0234, 0.4015]], "relaxed_in": "r²SCAN+rVV10", "starting_structure": "a measured one from the Crystallography Open Database"}, "values": {"sites": {"C1": {"Vzz_1e21_V_per_m2": -2.27, "asymmetry": 0.09}, "C2": {"Vzz_1e21_V_per_m2": 2.11, "asymmetry": 0.13}, "C3": {"Vzz_1e21_V_per_m2": 2.32, "asymmetry": 0.42}, "C4": {"Vzz_1e21_V_per_m2": 2.78, "asymmetry": 0.21}, "C5": {"Vzz_1e21_V_per_m2": 2.76, "asymmetry": 0.07}, "C6": {"Vzz_1e21_V_per_m2": -2.11, "asymmetry": 0.39}, "C7": {"Vzz_1e21_V_per_m2": 3.03, "asymmetry": 0.16}, "C8": {"Vzz_1e21_V_per_m2": 2.4, "asymmetry": 0.48}, "C9": {"Vzz_1e21_V_per_m2": 1.52, "asymmetry": 0.87}, "C10": {"Vzz_1e21_V_per_m2": 2.47, "asymmetry": 0.43}, "C11": {"Vzz_1e21_V_per_m2": 2.89, "asymmetry": 0.02}, "C12": {"Vzz_1e21_V_per_m2": 3.3, "asymmetry": 0.19}, "C13": {"Vzz_1e21_V_per_m2": 4.49, "asymmetry": 0.08}, "C14": {"Vzz_1e21_V_per_m2": 2.64, "asymmetry": 0.4}, "C15": {"Vzz_1e21_V_per_m2": 3.24, "asymmetry": 0.17}, "C16": {"Vzz_1e21_V_per_m2": 2.32, "asymmetry": 0.53}, "C17": {"Vzz_1e21_V_per_m2": 1.39, "asymmetry": 0.86}, "C18": {"Vzz_1e21_V_per_m2": 2.85, "asymmetry": 0.18}, "C19": {"Vzz_1e21_V_per_m2": 2.85, "asymmetry": 0.08}, "C20": {"Vzz_1e21_V_per_m2": -2.01, "asymmetry": 0.42}, "C21": {"Vzz_1e21_V_per_m2": 2.31, "asymmetry": 0.42}, "C22": {"Vzz_1e21_V_per_m2": 2.08, "asymmetry": 0.14}, "C23": {"Vzz_1e21_V_per_m2": -2.25, "asymmetry": 0.13}, "H1": {"Vzz_1e21_V_per_m2": 2.94, "asymmetry": 0.08, "isotope": "2H", "quadrupole_coupling_size_MHz": 0.203, "highest_NQR_line_MHz": 0.156}, "H2": {"Vzz_1e21_V_per_m2": 2.97, "asymmetry": 0.06, "isotope": "2H", "quadrupole_coupling_size_MHz": 0.205, "highest_NQR_line_MHz": 0.157}, "H3": {"Vzz_1e21_V_per_m2": 2.86, "asymmetry": 0.06, "isotope": "2H", "quadrupole_coupling_size_MHz": 0.198, "highest_NQR_line_MHz": 0.151}, "H4": {"Vzz_1e21_V_per_m2": 2.93, "asymmetry": 0.08, "isotope": "2H", "quadrupole_coupling_size_MHz": 0.202, "highest_NQR_line_MHz": 0.156}, "H5": {"Vzz_1e21_V_per_m2": 2.92, "asymmetry": 0.04, "isotope": "2H", "quadrupole_coupling_size_MHz": 0.202, "highest_NQR_line_MHz": 0.153}, "H6": {"Vzz_1e21_V_per_m2": 2.87, "asymmetry": 0.06, "isotope": "2H", "quadrupole_coupling_size_MHz": 0.199, "highest_NQR_line_MHz": 0.152}, "H7": {"Vzz_1e21_V_per_m2": 2.81, "asymmetry": 0.07, "isotope": "2H", "quadrupole_coupling_size_MHz": 0.194, "highest_NQR_line_MHz": 0.149}, "H8": {"Vzz_1e21_V_per_m2": 2.93, "asymmetry": 0.05, "isotope": "2H", "quadrupole_coupling_size_MHz": 0.202, "highest_NQR_line_MHz": 0.154}, "H9": {"Vzz_1e21_V_per_m2": 2.9, "asymmetry": 0.06, "isotope": "2H", "quadrupole_coupling_size_MHz": 0.2, "highest_NQR_line_MHz": 0.154}, "H10": {"Vzz_1e21_V_per_m2": 2.89, "asymmetry": 0.07, "isotope": "2H", "quadrupole_coupling_size_MHz": 0.2, "highest_NQR_line_MHz": 0.153}, "H11": {"Vzz_1e21_V_per_m2": 2.94, "asymmetry": 0.08, "isotope": "2H", "quadrupole_coupling_size_MHz": 0.203, "highest_NQR_line_MHz": 0.157}, "H12": {"Vzz_1e21_V_per_m2": 2.94, "asymmetry": 0.06, "isotope": "2H", "quadrupole_coupling_size_MHz": 0.203, "highest_NQR_line_MHz": 0.155}, "O": {"Vzz_1e21_V_per_m2": -17.8, "asymmetry": 0.35, "Vzz_axis": "at 90° to its shortest bond (to C)", "isotope": "17O", "quadrupole_coupling_size_MHz": 11.0, "highest_NQR_line_MHz": 3.23}, "S1": {"Vzz_1e21_V_per_m2": 16.4, "asymmetry": 0.54, "isotope": "33S", "quadrupole_coupling_size_MHz": 27.5, "highest_NQR_line_MHz": 14.4}, "S2": {"Vzz_1e21_V_per_m2": 16.3, "asymmetry": 0.52, "isotope": "33S", "quadrupole_coupling_size_MHz": 27.4, "highest_NQR_line_MHz": 14.3}}}, "ground_state": {"method": "r²SCAN+rVV10", "program": "dft", "energy_above_hull_meV_per_atom": 226, "magnetic_order": "none"}, "notes_on_the_results": {"notes": ["By Löwdin's projections, O's p orbital along the axis of Vzz holds 1.83 electrons, and the two across it 1.43 each on average. These counts move charge from anions to cations, so they compare only between sites with like neighbours, and to about 0.03 electron. In our tests such counts followed large changes of a gradient, but not always those of about 10%.", "Where the asymmetry is near 1, Vzz's sign and axis say little.", "The remaining notes are on the crystal's structure and ground state.", "Its volume ends 6% smaller than in the measured structure from which it began. The calculation leaves out thermal and zero-point expansion.", "In our tests on crystals of molecules, so narrow a gap in r²SCAN+rVV10 was typically 25 to 40% narrower than HSE06's, which may itself be too narrow."]}, "run_times": {"this_property": ["r²SCAN+rVV10 single point with electric field gradients (76 atoms, 75 k-points): 37 s on 16 vCPUs (AMD EPYC).", "r²SCAN+rVV10 single point (76 atoms, 75 k-points): 1.8 min on 16 vCPUs (Intel Xeon).", "Together these used 39 vCPU-minutes."]}}